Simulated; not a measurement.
{"formula": "LiRuSn4", "space_group": "I4/mcm", "property": "Mössbauer parameters", "of": {"nucleus": "99Ru"}, "method": {"name": "r²SCAN", "program": "dft", "known_error": "In our tests its isomer shifts missed 11 measured ones by 0.06 mm/s on average, of a range of 1.9."}, "notes": ["The parameters are for atoms at rest. Velocities are for the γ ray of 89.4 keV. The coupling is eQVzz, for the excited level's tabulated quadrupole moment Q of +231 mb (Stone, IAEA, INDC(NDS)-0833, 2021).", "The isomer shift is against Ru metal, from the density at the nucleus by a straight line that is fitted to the measured shifts of 11 sites. Four of those are complex ions, which we calculated in salts of our own choice. We haven't compared this nucleus's calculated couplings with measured ones.", "Spin–orbit coupling is left out, which can move the gradients at and beside Sn. In our tests it moved some heavy elements' by next to nothing, and Bi's in Bi₂Se₃ by over half."], "caution": "Some of these results are doubtful; see the notes after them.", "structure": {"cell": {"a": 6.672, "c": 11.15}, "sites": [["Li", "4c", 0, 0, 0], ["Ru", "4a", 0, 0, 0.25], ["Sn", "16l", 0.1594, 0.6594, 0.138]], "relaxed_in": "r²SCAN", "starting_structure": "a measured one from the Crystallography Open Database"}, "values": {"sites": {"Ru": {"isomer_shift_mm_per_s": -0.6, "quadrupole_coupling_mm_per_s": 0.14, "Vzz_1e21_V_per_m2": 1.81, "asymmetry": 0, "Vzz_axis": "along c (towards a neighbouring Li)"}}}, "ground_state": {"method": "r²SCAN", "program": "dft", "energy_above_hull_meV_per_atom": 0, "magnetic_order": "none"}, "notes_on_the_results": {"notes": ["At Ru, a coarser mesh of k-points changes the quadrupole coupling by 0.02 mm/s.", "By Löwdin's projections, Ru's d orbitals hold 7.64 electrons, and dxy + dx²−y² − (dxz + dyz)/2 − dz² is −0.16, with z along the axis of Vzz. These counts move charge from anions to cations, so they compare only between sites with like neighbours, and to about 0.03 electron. A positive imbalance makes Vzz more positive, but uneven p orbitals, which aren't counted, often outweigh it."]}, "run_times": {"this_property": ["r²SCAN single point with electric field gradients (12 atoms, 800 k-points): 10 s on 16 vCPUs (AMD EPYC).", "r²SCAN single point with electric field gradients (12 atoms, 432 k-points): 19 s on 4 vCPUs (AMD EPYC).", "r²SCAN single point (12 atoms, 432 k-points): 64 s on 4 vCPUs (Intel Xeon).", "Together these used 8.2 vCPU-minutes."]}}